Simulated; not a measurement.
{"formula": "Sb2S3", "space_group": "Pnma", "property": "the electronic and static permittivities, Born charges and optical vibrations at Γ", "method": {"name": "the dielectric response, starting from the crystal as relaxed in RPBE", "program": "our DFT code", "run_in": "RPBE", "as_run": ["Our DFT code calculated the response to a field and the vibrations at Γ by perturbation theory in RPBE, for the relaxed crystal."], "by_quantity": ["birefringence: RPBE, of the electrons alone, at long wavelengths; in size", "refractive index: RPBE, of the electrons alone, at long wavelengths"], "in_general": "Perturbation theory gives the electronic permittivity and, except in most magnets, the Born charges. Where it can't take the ground state's functional, another stands in. Harmonic vibrations give the ions' part. Against measurements, r²SCAN's electronic permittivity was typically 5% off (HSE06's 2%), at worst 31% high or 66% low, and the top frequency 3%. Across 120 crystals, r²SCAN's static permittivity was typically 4% off below 20, and 21% above. Our DFT code gives the electrons' response and force constants. A repeat uses VASP. Our own scripts take slopes where runs give only forces or Berry phases, impose symmetry and sum rules, find the modes, and apply Gonze and Lee's formulas.", "caveats": ["In our tests r²SCAN's ε∞ was 7% above measurement in GaAs, but 29% in Cu₂O, whose band edge has d states."]}, "notes": ["Our DFT code calculated the response to a field and the vibrations at Γ by perturbation theory in RPBE, for the relaxed crystal."], "caution": "Some of these results are doubtful; see the notes after them.", "values": {"electronic_permittivity": 7.01, "static_permittivity": 36.5, "refractive_index": 2.648, "birefringence": 1.283, "lowest_optical_vibration_at_Γ_in_cm⁻¹": -5, "highest_vibration_at_Γ_without_the_longitudinal_shift_in_cm⁻¹": 343, "highest_vibration_at_Γ_with_the_longitudinal_shift_in_cm⁻¹": 344}, "structure": {"cell": {"a": 15.189, "b": 3.894, "c": 11.482}, "sites": [["Sb", "4c", 0.0376, 0.25, 0.1652], ["Sb", "4c", 0.3895, 0.25, 0.9628], ["S", "4c", 0.0374, 0.25, 0.6237], ["S", "4c", 0.1632, 0.25, 0.3141], ["S", "4c", 0.3924, 0.25, 0.5538]], "relaxed_in": "RPBE", "starting_structure": "a measured one from the Crystallography Open Database"}, "notes_on_the_results": {"notes": ["Electronic permittivity ε∞, with the ions held: 3.39 along a, 9.76 along b and 7.89 along c, with a mean of 7.01. Well below the gap and above the vibrations, the mean gives a refractive index of 2.648, and the birefringence is 1.283. In RPBE, whose gaps are usually too narrow, the least direct gap is only 1.50 eV, so the index and the figures that follow from it may be too large. In our tests r²SCAN's ε∞ was 7% above measurement in GaAs, but 29% in Cu₂O, whose band edge has d states.", "Born charges in e, as means over directions: Sb1 +3.51 (principal values +0.57, +4.70 and +5.24), Sb2 +3.41 (principal values +0.90, +3.26 and +6.06), S1 −2.16 (principal values −3.20, −2.71 and −0.58), S2 −2.37 (principal values −3.47, −3.20 and −0.44), S3 −2.38 (principal values −4.09, −2.53 and −0.52).", "Static permittivity, with the ions free and the cell held: 4.21 along a, 62.5 along b and 42.9 along c, with a mean of 36.5. Of the 29.5 that the ions add to the mean, 10.5 comes from the vibration at 103 cm⁻¹ (kinetic energy 78% S and 22% Sb), 6.20 from that at 45 cm⁻¹ (91% Sb) and 5.38 from that at 72 cm⁻¹ (71% Sb and 29% S). No mean frequency of the polar vibrations is given, since the lowest vibration came out imaginary.", "Optical vibrations at Γ, without the longitudinal shift, run from 5i to 343 cm⁻¹, and number 57. The lowest one's kinetic energy is 72% Sb and 28% S, and the highest one's 78% S and 22% Sb. With the field that a long polar wave brings, the highest frequency in any direction is 344 cm⁻¹.", "The lowest frequency is too near zero to tell whether the crystal would distort, since for such a vibration a real one under 20 cm⁻¹ can't be told from an imaginary one.", "By site, the lowest vibration's kinetic energy is 36% Sb2 and 35% Sb1."], "on_the_method": {"caveats": ["In RPBE, whose gaps are usually too narrow, the least direct gap is only 1.50 eV, so the index and the figures that follow from it may be too large.", "No mean frequency of the polar vibrations is given, since the lowest vibration came out imaginary.", "The lowest frequency is too near zero to tell whether the crystal would distort, since for such a vibration a real one under 20 cm⁻¹ can't be told from an imaginary one.", "Its layers, chains or molecules are all but unbound in this functional, so its volume probably depends on where the relaxation stopped."]}}, "run_times": {"this_calculation": ["Our DFT code, RPBE DFPT Γ-point phonons, permittivity and Born charges with their ground state (20 atoms, 32 k-points, 448-point k-mesh for the field's response in a reduced basis): 14 min on 16 vCPUs (Intel Xeon)."]}}